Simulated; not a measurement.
{"formula": "Sr6CaZr(BO3)6", "space_group": "R-3", "property": "point defect", "of": {"defect": "B vacancy"}, "method": {"name": "r²SCAN supercell at one k-point, searched from several starting structures in PBEsol, corrected for its size, and set against HSE06's band edges", "program": "VASP 6.6.1, with our DFT code for the band edges and the permittivity, and pydefect 0.10.1 for the correction"}, "notes": ["Charges from +3 to −3 were calculated, in a supercell of 128 atoms whose images lie 12.3 Å apart. There, at one mean-value k-point, away from Γ, VASP relaxed 44 defect structures with PBEsol, and then, with r²SCAN, the best at each charge that the defect held. A relaxation stops, often at its first step in the second functional, once it is predicted to gain under 4 meV more in the first or 8 meV in the second, and that gain is counted. One that runs out of steps may have up to 50 meV left. The size correction (after Kumagai and Oba) uses a static permittivity of 11.7 to 12.0 by axis.", "Only the nearest neighbours are listed, so longer bonds may be left out.", "The remaining notes are on the crystal's structure and ground state.", "The gap in r²SCAN is typically 20 to 30% too narrow, by our tests."], "caution": "Some of these results are doubtful; see the notes after them.", "structure": {"cell": {"a": 12.298, "c": 9.349}, "sites": [["Sr", "18f", 0.0365, 0.4664, 0.3133], ["Ca", "3a", 0, 0, 0], ["Zr", "3b", 0, 0, 0.5], ["B", "18f", 0.0598, 0.1968, 0.2371], ["O", "18f", 0.006, 0.264, 0.1906], ["O", "18f", 0.0353, 0.8673, 0.1531], ["O", "18f", 0.0449, 0.1601, 0.3819]], "relaxed_in": "r²SCAN", "starting_structure": "a calculated one from the Materials Cloud three-dimensional crystals database, as copied in the data set Massive Atomic Diversity"}, "values": {"stable_charges": null, "transition_levels": null, "formation_energy_with_fermi_level_at_valence_band_top_eV": null, "formation_energy_with_fermi_level_in_mid_gap_eV": null}, "ground_state": {"method": "r²SCAN", "program": "our DFT code", "energy_above_hull_meV_per_atom": 0, "magnetic_order": "none"}, "notes_on_the_results": {"notes": ["The band edges are HSE06's, by our DFT code, 6.1 eV apart. Aligned by the mean electrostatic potential, HSE06's valence-band top lies 0.84 eV below r²SCAN's, and its conduction-band bottom 0.39 eV above r²SCAN's, whose gap is 4.85 eV with the supercell's settings. Unless it is said below, a deep level stays put while those edges move, so its depth changes by that edge's shift.", "The defect's levels aren't settled, since at a charge of −1 a run didn't finish or didn't settle.", "The study goes on without counting those runs of the defect, so none of the numbers below is settled. As the Fermi level rises through the gap, the defect's charge goes from +2 to +1, then 0, then −1, then −3. (+2/+1) lies 0.73 eV above the valence-band top and 5.35 eV below the conduction-band bottom. (+1/0) lies 1.64 eV above the valence-band top and 4.44 eV below the conduction-band bottom. (0/−1) lies 2.38 eV above the valence-band top and 3.70 eV below the conduction-band bottom. (−1/−3) lies 3.08 eV above the valence-band top and 3.00 eV below the conduction-band bottom. It takes more than one electron at once, but there the charge −2 lies 0.04 eV higher, so near that a negative U isn't shown.", "At a charge of −3, its 3 nearest O (at first 1.36 to 1.41 Å away) move by 0.3 to 0.8 Å outwards. At a charge of −1, its 3 nearest O (at first 1.36 to 1.41 Å away) move by up to 0.4 Å outwards and 0.3 Å inwards, and two O have formed a bond of 1.52 Å. At a charge of 0, with one unpaired electron and 94% of the atoms' spin on two O, its 3 nearest O (at first 1.36 to 1.41 Å away) move by up to 0.2 Å outwards and 0.3 Å inwards, and two O have formed a bond of 1.34 Å. At a charge of +1, one O atom nearby moves 1.0 Å towards the site, and then has 2 O at 1.44 to 1.47 Å. At a charge of +2, with one unpaired electron and 83% of the atoms' spin on three O, one O atom nearby moves 1.2 Å, into the empty site, and then has 2 O at 1.35 to 1.38 Å.", "Formation energy, not settled: 2.72 eV with the Fermi level in mid-gap (1.01 eV at the valence-band top and −6.32 eV at the conduction-band bottom), under the conditions of growth that favour the defect most, with a chemical potential, counted from the element at 0 K, of −5.27 eV for B, in equilibrium with O₂ gas at 1000 K and 1 bar, solid Sr₃(BO₃)₂ from the Materials Project, solid Sr₂Zr₇O₁₆ from the Materials Project and solid Ca₃(BO₃)₂ from the Materials Project. Under the conditions that favour it least, it costs 5.00 eV more. Where the energy is below zero, the defect would form until it had moved the Fermi level.", "At a charge of −3 the defect can capture a hole from the valence-band top, which frees 3.04 eV. Its luminescence isn't settled, since its levels aren't, so these numbers are only for information. The atoms then move, by 4.4 amu^½ Å in mass-weighted distance, and give 1.12 eV to phonons, so the emission peaks at 1.92 eV. Of that relaxation, 0.43 eV is the correction for the cell's size, mostly for the ions' polarisation beyond it. The motion and its forces are only those within the cell. By the forces that set off that motion, the phonons' mean energy is 42 meV, and so the Huang–Rhys factor is 27. That makes the band 0.51 eV wide at half its height in the cold, and 0.62 eV at 300 K. The two states' parabolas cross 0.82 eV up, which is the classical barrier to capture without light. Any error in HSE06's gap passes into these energies. This capture is at the level (−2/−3), 3.04 eV above the valence-band top and 3.04 eV below the conduction-band bottom. That isn't among the levels above, since the state at a charge of −2 misses being stable by 0.04 eV where it comes nearest. In that state, with one unpaired electron and 81% of the atoms' spin on one O, its 3 nearest O (at first 1.36 to 1.41 Å away) move by 0.2 to 0.7 Å outwards.", "At a charge of −1 at least one starting structure didn't settle, or rearranged the whole cell, and is left out. At a charge of −1 or above, the vacancy's holes can bond the anions around it in many ways. So further starting structures brought those anions together, or moved one towards the empty site. The most promising new structures, if any, were also relaxed in r²SCAN, and count where it finds them clearly lower. A still lower one isn't ruled out."], "on_the_method": {"known_error": "This sort of defect wasn't checked systematically, but donors' levels deeper than 0.1 eV were 0.4 eV from measured ones on average, and anion vacancies' 0.6 eV; formation energies were 0.5 eV off for Schottky and Frenkel pairs, nearly all in halides, and a like calculation of neutral oxygen vacancies was 0.8 eV off."}}, "run_times": {"this_property": ["Our DFT code, r²SCAN single point (32 atoms, 3×3×3 k-mesh): 9 s on 4 vCPUs (Intel Xeon 6975P-C).", "Our DFT code, HSE06 single point with band energies (32 atoms, 3×3×3 k-mesh, bands at 1 k-point): 1.8 min on 16 vCPUs (AMD EPYC).", "Our DFT code, r²SCAN single point with band energies (32 atoms, 54 k-points, bands at 4 k-points): 10 s on 16 vCPUs (AMD EPYC).", "Our DFT code, r²SCAN DFPT Γ-point phonons, permittivity and Born charges with their ground state (32 atoms, 3×3×3 k-mesh, further k-points of its own for the field's response): 59 s on 16 vCPUs (AMD EPYC).", "pydefect, finite-size charge corrections, 46 runs: 2 to 4 s each on 4 vCPUs, summing to 1.9 min.", "Its runs, timed or not, include those on the perfect crystal, and any on an element, but not those behind its hull of competing phases."]}}